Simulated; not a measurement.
{"film": "amorphous InGaZnO₄ of low density (4.75 g/cm³)", "defect": "one added H", "method": "Plane-wave PAW DFT in VASP 6.6.1, with the potentials In_d, Ga_d_GW, Zn, O and H, at 450 eV, in a periodic amorphous cell of about 72 metal atoms, made self-consistent at the one k-point (¼, ¼, ¼). Each run begins with a rough one in PBEsol, which in a charged cell gives a BRMIX warning, as it starts from neutral atoms. Every run is a single point at a structure that r²SCAN relaxed in our DFT code, in a cell that a learned potential had quenched. A defect's structure is a minimum from a search about one site. It needn't be the lowest there, nor its charge the stable one. The cell has one defect for about 100 O, and a uniform background cancels any charge. Its O are matched to the perfect film's by the least movement, which also names any vacant site, and a distance from the defect is from the nearest of that site and its H. r²SCAN and LAK are meta-GGAs, and HSE06 is a screened hybrid. A quadrupole coupling, as NMR sees it, is C_Q = eQV_zz/h, where V_zz is the largest principal value in size of the electric field gradient at the nucleus, with the atoms at rest and no spin. η is that tensor's asymmetry, from 0 to 1, and near 1 the sign of C_Q means little. Q is 2.85783 for ²H, −25.58 for ¹⁷O, 772 for ¹¹⁵In, 107 for ⁷¹Ga and 122 for ⁶⁷Zn, in mb (Pyykkö, Mol. Phys. 116, 1328, 2018), the last good to 8%. The cores are frozen, so their polarisation is left out. The atoms described are any H, any hydroxyl's O, the nearest metal to any H on metal and, where electrons are trapped, the nearby metal or pair of metals whose spheres gain most s electrons in r²SCAN. Beside an H, those must also match the metals that hold the electrons in our DFT code. If that leaves no O or no metal, the most changed one is added, which is that within 4 Å whose 1s level the defect moves most, up or down. In, Ga and Zn count as bonded to O within 2.65, 2.35 and 2.5 Å, and to H within 2.45, 2.2 and 2.25, and H to O within 1.3.", "film's_making": "The film is modelled by 8 cubic, periodic and stoichiometric cells of 168 atoms, with no surface and no hydrogen of their own. A learned potential cooled each from a melt, at 10 K/ps from 1,900 to 700 K, in a swollen box that it then released, which left it less dense, with wider voids. r²SCAN relaxed the cells to zero pressure, though a cube keeps a shear stress of about 1 GPa, and aged them: it put a vacancy (neutral, and +2) or a proton at each O, or a hydride beside each metal atom, relaxed, undid that and relaxed again, and kept any form that was over 0.04 eV lower with no O–O or metal–metal bond. A wider search can still find lower ones. A sputtered or ALD film isn't made so, and its structure may differ.", "known_errors": "Against PySCF's r²SCAN with all electrons in 11 small molecules, the gradients at In, Ga and Zn were on average 10 to 12% too small with the usual potentials, and 2 to 4% with semicore ones, which free the next s and p shells. With either they were about 4% too small at O, and 3% too large at H. In four cells of amorphous InGaZnO₄, semicore potentials raised In's by 10%, Ga's by 9% and Zn's by 4%. No value here is corrected for that. In five defects' cells with the usual potentials, a cutoff of 600 eV or four k-points moved an element's in r²SCAN by under 1% on average. No larger cell was tried, and no second code has repeated a film.", "lab_check": "Against seven measured couplings of Zn, Ga and O in crystalline oxides and hydroxides, r²SCAN's median miss was 20%, which misses our bar of 15%, LAK's 20% and HSE06's 18%. r²SCAN's were 20 to 26% too small at three Ga, 43% at the one Zn, and up to 17% too large at three O. With semicore potentials, which we tried afterwards, its median miss was 18%. We found none at In or H, or in a film.", "series": "Quadrupole couplings: added H atoms in amorphous InGaZnO₄ of low density (4.75 g/cm³)", "cell": {"name": "cell 4, site 97", "atoms_with_no_defect": "In24 Ga24 Zn24 O96", "side_Å": 13.71, "film's_density_g/cm³": 4.75}, "charge": "+1", "hydrogen_is": "a hydroxyl", "atoms_within_4_Å_of_the_defect_or_described_below,_by_their_numbers_in_this_cell,_xyz_in_Å": "H 168: 0.00 0.00 0.00; O 97: 0.38 -0.86 0.21; O 94: -2.04 -0.60 -1.37; In 18: 2.37 -0.73 0.73; In 13: -1.51 -2.11 -0.18; O 144: -2.68 1.73 0.39; O 76: -1.94 -1.95 1.84; O 89: 2.21 0.30 2.54; Zn 63: -1.62 -0.79 -3.19; O 130: 0.32 -1.42 -3.38; Zn 60: -3.59 0.32 -0.79; O 74: -0.20 -3.50 -1.14; Zn 71: 1.30 -1.02 3.46; O 116: 3.86 0.38 -0.04", "about_this_form": ["A wider search in r²SCAN has since found a lower form at this site and charge."], "nuclei": [{"nucleus": "²H of atom 168", "is": "a hydroxyl's H", "neighbours_(and_how_many_O_each_metal_has)": "nearest O at 0.968 and 2.53 Å; its O has In at 2.06 Å (4 O), In at 2.30 Å (5 O)", "C_Q_MHz": {"r²SCAN": 0.298, "LAK": 0.298, "HSE06": 0.299}, "η": {"r²SCAN": 0.09, "LAK": 0.1, "HSE06": 0.09}}, {"nucleus": "¹⁷O of atom 97", "is": "a hydroxyl's O", "neighbours_(and_how_many_O_each_metal_has)": "In at 2.06 Å (4 O), In at 2.30 Å (5 O); H at 0.968 Å", "from_the_defect_Å": 0.97, "in_the_perfect_film": "Zn at 2.06 Å (4 O), In at 2.07 Å (4 O), In at 2.09 Å (5 O)", "moved_from_there_Å": 1.0, "in_the_perfect_film_in_r²SCAN": {"C_Q_MHz": 6.4, "η": 0.35}, "C_Q_MHz": {"r²SCAN": 7.84, "LAK": 7.48, "HSE06": 8.0}, "η": {"r²SCAN": 0.67, "LAK": 0.78, "HSE06": 0.64}}, {"nucleus": "⁶⁷Zn of atom 71", "is": "the most changed metal within 4 Å", "neighbours": "O at 1.84, 1.85 and 1.93 Å; nearest metal In at 2.95 Å", "from_the_defect_Å": 3.83, "in_the_perfect_film": "O at 1.90, 1.94, 2.05 and 2.06 Å; nearest metal Zn at 2.77 Å", "moved_from_there_Å": 0.48, "in_the_perfect_film_in_r²SCAN": {"C_Q_MHz": 35.3, "η": 0.34}, "C_Q_MHz": {"r²SCAN": 55.7, "LAK": 56.5, "HSE06": 56.6}, "η": {"r²SCAN": 0.34, "LAK": 0.33, "HSE06": 0.37}}], "other_atoms_within_4_Å": {"columns": "the atom (and its neighbours), its distance from the defect in Å, C_Q in MHz in the perfect film in r²SCAN, the same here in r²SCAN, LAK and HSE06, and η here in r²SCAN", "rows": ["O 94 (InZn2) 2.53 5.52 4.82 4.33 5.04 0.33", "In 18 (4 O) 2.59 340 -210 -206 -221 0.98", "In 13 (5 O) 2.60 -244 -184 -182 -199 0.90", "O 144 (Ga2Zn) 3.22 -4.66 -4.77 -4.49 -4.94 0.68", "O 76 (InGaZn, was InGa2Zn) 3.31 3.94 -5.58 -5.24 -5.84 0.98", "O 89 (InGaZn) 3.38 -4.73 4.53 4.14 4.66 0.91", "Zn 63 (4 O) 3.67 -16.5 -16.2 -16.3 -16.7 0.30", "O 130 (InGaZn) 3.68 5.52 5.90 5.43 6.11 0.29", "Zn 60 (4 O) 3.69 23.1 23.5 24.0 24.1 0.14", "O 74 (In2Ga) 3.69 6.06 5.98 5.50 6.26 0.62", "O 116 (In3) 3.88 5.99 5.80 5.18 6.13 0.48"]}, "run_times": ["r²SCAN ground state, with core levels and field gradients, in VASP, 2 runs (168 to 169 atoms): 566 to 793 s each on 16 vCPUs (AMD EPYC, Intel Xeon).", "LAK ground state, with core levels and field gradients, in VASP (169 atoms): 1,022 s on 16 vCPUs (Intel Xeon).", "HSE06 ground state, with core levels and field gradients, in VASP (169 atoms): 4,970 s on 16 vCPUs (Intel Xeon)."]}